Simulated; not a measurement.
{"formula": "BaSeO3", "space_group": "Pnma", "property": "effective masses", "method": {"name": "r²SCAN without spin–orbit coupling or phonons, as the bare bands' conductivity masses, averaged over each edge's carriers at 300 K", "program": "The DFT code and BoltzTraP2 26.3.1", "known_error": "We have no test on bands as narrow as its holes', whose masses depend strongly on the functional, and whose real carriers often hop as small polarons, while in our tests the electrons' masses of 12 semiconductors were 8% off HSE06's."}, "notes": ["A carrier's mass is the harmonic mean over directions.", "The distance to the next band is the least at one k-point, among the states within 0.1 eV of the edge.", "Coordinates of k are in the reciprocal axes of the conventional cell.", "The remaining notes are on the crystal's structure and ground state.", "The gap in r²SCAN is typically 20 to 30% too narrow, by our tests."], "values": {"electron_mass_mₑ": 2.9, "electron_masses_by_direction_mₑ": {"along c": 1.7, "along b": 2.7, "along a": 12}, "electron_density_of_states_mass_mₑ": 7.2, "effective_density_of_conduction_states_at_300_K_per_cm3": 4.8e+20, "conduction_bottom_at": "near k = (0, 0.2, 0.46)", "distance_to_the_next_conduction_band_eV": 0.0, "hole_mass_mₑ": 3.1, "hole_masses_by_direction_mₑ": {"along c": 1.7, "along b": 4.4, "along a": 6.5}, "hole_density_of_states_mass_mₑ": 4.6, "effective_density_of_valence_states_at_300_K_per_cm3": 2.5e+20, "valence_top_at": "zone-boundary point k = (0, 0.5, 0.5)", "distance_to_the_next_valence_band_eV": 0.0}, "structure": {"cell": {"a": 13.129, "b": 5.657, "c": 4.711}, "sites": [["Ba", "4c", 0.1461, 0.25, 0.0324], ["Se", "4c", 0.419, 0.25, 0.9977], ["O", "4c", 0.4408, 0.25, 0.6417], ["O", "8d", 0.1616, 0.5169, 0.5361]], "relaxed_in": "r²SCAN", "starting_structure": "a calculated one from the Alexandria database"}, "ground_state": {"method": "r²SCAN", "program": "dft", "energy_above_hull_meV_per_atom": 0, "magnetic_order": "none"}, "notes_on_the_results": {"notes": ["Two bands meet at the valence top."]}, "run_times": {"this_property": ["r²SCAN single point with band energies, 5 runs (20 atoms, 24 k-points): from 11 s (bands at 42 k-points) to 34 s (bands at 320 k-points) on 16 vCPUs (AMD EPYC), summing to 2.0 min.", "r²SCAN single point with band energies (20 atoms, 24 k-points, bands at 1 k-point): 10 s on 4 vCPUs (AMD EPYC).", "BoltzTraP2, band interpolation and Boltzmann transport (20 atoms, 8 bands, 379 irreducible k-points): 7 s on 4 vCPUs (AMD EPYC).", "Together these used 33 vCPU-minutes."]}}